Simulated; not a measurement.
{"formula": "Bi7Ta3O18", "space_group": "C2/m", "property": "Seebeck coefficient against doping and temperature", "of": {"carriers": "holes"}, "method": {"name": "Boltzmann equation at a constant relaxation time, on r²SCAN's bands with spin–orbit coupling", "program": "The DFT code and BoltzTraP2 26.3.1", "known_error": "In our only tests with gaps over 1 eV in r²SCAN, on three oxides and TiCoSb, whose gaps reach 2.2 eV, it fell short of all 14 measured coefficients, typically by a third. Our checks add no k-points between the lines that a note describes, so a value can occasionally be off by several times what they show, above all where many bands cross near an edge, as in a supercell."}, "notes": ["Each mass is that of one parabolic band with as many holes and the same conductivity or Seebeck coefficient.", "While one sign of carrier conducts, the coefficient depends on how the relaxation time changes with energy, and not on its length. The second set of values has scattering in proportion to the density of states, which in doped crystals missed measurements by more, nearly always falling short, and sometimes had the wrong sign.", "The highest power factor is sought among the dopings of 10¹⁷ to 10²¹ per cm³ that give the coefficient the carriers' own sign, and leave the Fermi level within 0.5 eV of the gap.", "Doping only moves the Fermi level in the static crystal's bands, which is crude at 10²¹ per cm³. Phonon drag and polarons are left out, and whether the crystal can be so doped or so heated isn't calculated.", "The remaining notes are on the crystal's structure and ground state.", "With spin–orbit coupling a gap in r²SCAN is usually too narrow, so it needn't be nearer the real one than the gap without."], "caution": "Some of these results are doubtful; see the notes after them.", "values": {"net_doping_per_cm3": [1e+18, 1e+19, 1e+20, 1e+21], "seebeck_coefficient_microvolt_per_K": {"300 K": [612, 414, 217, 39], "600 K": [669, 471, 272, 82], "900 K": [701, 503, 304, 108]}, "seebeck_coefficient_with_scattering_by_density_of_states_microvolt_per_K": {"300 K": [594, 396, 204, 29], "600 K": [654, 456, 258, 63], "900 K": [684, 486, 287, 86]}, "seebeck_coefficient_by_axis_microvolt_per_K": {"best conducting": {"300 K": [612, 414, 217, 37], "600 K": [664, 466, 267, 65], "900 K": [689, 491, 292, 87]}, "second": {"300 K": [632, 434, 235, 48], "600 K": [693, 495, 297, 124], "900 K": [734, 535, 338, 147]}, "third": {"300 K": [553, 355, 159, 8], "600 K": [626, 428, 232, 87], "900 K": [689, 491, 296, 139]}}, "conductivity_over_relaxation_time_1e18_per_ohm_m_s": {"300 K": [0.0076, 0.076, 0.74, 4.9], "600 K": [0.006, 0.06, 0.59, 4.4], "900 K": [0.0048, 0.048, 0.47, 3.7]}, "conductivity_over_relaxation_time_by_axis_1e18_per_ohm_m_s": {"best conducting": {"300 K": [0.017, 0.17, 1.6, 11], "600 K": [0.013, 0.13, 1.3, 9.2], "900 K": [0.01, 0.1, 0.97, 7.1]}, "second": {"300 K": [0.0045, 0.046, 0.46, 3.2], "600 K": [0.0042, 0.042, 0.41, 3.7], "900 K": [0.0038, 0.038, 0.38, 3.5]}, "third": {"300 K": [0.0016, 0.015, 0.13, 0.35], "600 K": [0.0008, 0.0079, 0.072, 0.38], "900 K": [0.00055, 0.0055, 0.052, 0.37]}}, "fermi_level_below_the_valence_band_top_eV": {"300 K": [-0.13, -0.07, 0.0, 0.12], "600 K": [-0.31, -0.19, -0.06, 0.11], "900 K": [-0.5, -0.32, -0.14, 0.08]}, "conductivity_mass_in_electron_masses": {"300 K": [3.7, 3.7, 3.8, 5.7], "600 K": [4.7, 4.7, 4.8, 6.4], "900 K": [5.9, 5.9, 6.0, 7.7]}, "seebeck_mass_in_electron_masses": {"300 K": [2.5, 2.5, 2.4, 1.3], "600 K": [1.9, 1.9, 1.9, 1.4], "900 K": [1.7, 1.7, 1.6, 1.3]}, "highest_power_factor_over_relaxation_time_1e10_W_per_m_K2_s": {"300 K": 3.6, "600 K": 5.3, "900 K": 5.9}, "doping_at_that_power_factor_per_cm3": {"300 K": 2e+20, "600 K": 3e+20, "900 K": 4e+20}, "seebeck_coefficient_at_that_power_factor_microvolt_per_K": {"300 K": 178, "600 K": 187, "900 K": 189}, "gap_of_these_bands_eV": 2.55}, "structure": {"cell": {"a": 32.29, "b": 7.612, "c": 6.66, "beta": 93.68}, "sites": [["Bi", "4i", 0.0514, 0, 0.1481], ["Bi", "4i", 0.1467, 0, 0.8189], ["Bi", "4i", 0.2482, 0, 0.5236], ["Bi", "4i", 0.3387, 0, 0.1873], ["Bi", "4i", 0.4441, 0, 0.9041], ["Bi", "8j", 0.1454, 0.2476, 0.3386], ["Ta", "4e", 0.25, 0.25, 0], ["Ta", "8j", 0.0563, 0.2498, 0.6154], ["O", "4h", 0, 0.2228, 0.5], ["O", "4i", 0.0686, 0, 0.5549], ["O", "4i", 0.1159, 0, 0.1639], ["O", "4i", 0.1689, 0, 0.5078], ["O", "4i", 0.2652, 0, 0.9594], ["O", "4i", 0.3169, 0, 0.5115], ["O", "4i", 0.3811, 0, 0.9289], ["O", "4i", 0.4516, 0, 0.3316], ["O", "8j", 0.0515, 0.1981, 0.8923], ["O", "8j", 0.0719, 0.2887, 0.3142], ["O", "8j", 0.1191, 0.2904, 0.642], ["O", "8j", 0.1902, 0.2038, 0.921], ["O", "8j", 0.2396, 0.2012, 0.2851]], "relaxed_in": "r²SCAN", "starting_structure": "a calculated one from the Materials Project"}, "ground_state": {"method": "r²SCAN", "program": "dft", "energy_above_hull_meV_per_atom": 4, "magnetic_order": "none"}, "notes_on_the_results": {"notes": ["The bands have a gap of 2.55 eV, against a gap of 2.86 eV without spin–orbit coupling.", "The sums count the calculated bands' states within 1.2 eV of the band edges, with BoltzTraP2's limit on the Fermi function's argument (fd._FD_XMAX) set to 60. For the second set, our script finds the mean squared velocity at each energy in bins of 0.005 meV, on up to eight randomly shifted k-meshes.", "BoltzTraP2 interpolated the bands from 373 k-points that symmetry leaves distinct, and misses further points near the edges by about 1 meV. The crystal's lattice planes lie up to 16.1 Å apart, so each k-point near a band edge was put on a line of 16 across the zone, at right angles to those planes. As a check, the sums were repeated with lines of half as many, and with a Fourier series that is smoother from one line to the next, each time with other random shifts. That changes the given tables of Seebeck coefficients and conductivities by 2% or less, with a coefficient's size taken as at least 86 μV/K and at most 500.", "The values without an axis are for grains of all orientations side by side. In so low a symmetry the axes are the conductivity's principal ones, which are found anew at each doping and temperature. It can conduct under 5% as well along the third as it does at best, so the coefficient there is of little use.", "The remaining notes are on the crystal's structure and ground state.", "The ground state's band edges weren't searched for again with spin–orbit coupling, so its gap with that may be too wide.", "Without spin–orbit coupling, a wide gap in r²SCAN of an oxide of Bi is typically within about 10% of the measured edge of absorption."]}, "run_times": {"this_property": ["r²SCAN+SOC single point with band energies, 3 runs (56 atoms, 12 k-points): from 85 s (bands at 16 k-points) to 3.0 min (bands at 49 k-points) on 16 vCPUs (AMD EPYC), summing to 7.2 min.", "r²SCAN+SOC single point with band energies, 4 runs (56 atoms, 12 k-points): from 3.9 min to 5.3 min (both of those: bands at 74 k-points) on 16 vCPUs (Intel Xeon), summing to 19 min.", "BoltzTraP2, band interpolation and Boltzmann transport, 3 runs (56 atoms, 28 bands): from 18 s (191 irreducible k-points) to 33 s (373 irreducible k-points) on 4 vCPUs (AMD EPYC), summing to 81 s.", "Together these used 7.0 vCPU-hours."]}}